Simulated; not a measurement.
{"formula": "BiIn3S4", "space_group": "Cc", "property": "point defect", "of": {"defect": "Er on In's site", "site": ["In", "4a", 0.278, 0.0822, 0.6333]}, "method": {"name": "HSE06 supercell at one k-point, with the atoms held where r²SCAN+rVV10 left them after a search in PBEsol, and corrected for its size, with the 4f electrons of Er held in the core, as many as Er³⁺ has", "program": "VASP 6.6.1, with our DFT code for the band gap and the permittivities, and pydefect 0.10.1 for the correction", "known_error": "This sort of defect wasn't checked systematically, but donors' levels deeper than 0.1 eV were 0.3 eV from measured ones on average, and anion vacancies' 0.5 eV; any level at which the 4f shell of Er gains or loses an electron is missing, and so is any charge that needs one."}, "notes": ["Charges from +2 to 0 were calculated, in a supercell of 48 atoms whose images lie 10.4 Å apart. There, at one mean-value k-point, away from Γ, VASP relaxed 14 defect structures with PBEsol, and then, with r²SCAN+rVV10, the best at each charge that the defect held. A relaxation stops, often at its first step in the second functional, once it is predicted to gain under 4 meV more in the first or 8 meV in the second, and that gain is counted. One that runs out of steps may have up to 50 meV left. The size correction (after Kumagai and Oba) uses a static permittivity of 15 to 21 by axis. Of three sites it is on the one that is lowest at a charge of +2, by 0.00 and 0.16 eV in PBEsol. Its other charges were started only there, and on another site its levels may differ.", "Only the nearest neighbours are listed, so longer bonds may be left out.", "The remaining notes are on the crystal's structure and ground state.", "With spin–orbit coupling a gap in r²SCAN+rVV10 is usually too narrow, so it needn't be nearer the real one than the gap without."], "caution": "Some of these results are doubtful; see the notes after them.", "structure": {"cell": {"a": 13.401, "b": 7.148, "c": 8.696, "beta": 102.54}, "sites": [["Bi", "4a", 0, 0.0901, 0], ["In", "4a", 0.0297, 0.3911, 0.7802], ["In", "4a", 0.278, 0.0822, 0.6333], ["In", "4a", 0.3022, 0.3843, 0.287], ["S", "4a", 0.1734, 0.3974, 0.6315], ["S", "4a", 0.1995, 0.0974, 0.3321], ["S", "4a", 0.3701, 0.2204, 0.0705], ["S", "4a", 0.453, 0.2276, 0.7365]], "relaxed_in": "r²SCAN+rVV10", "starting_structure": "a calculated one from the Alexandria database"}, "values": {"host_band_gap_eV": 1.2, "stable_charges": null, "transition_levels": [{"charges": "+2/0", "above_valence_band_eV": null, "below_conduction_band_eV": null}]}, "ground_state": {"method": "r²SCAN+rVV10", "program": "our DFT code", "energy_above_hull_meV_per_atom": 118, "magnetic_order": "none"}, "notes_on_the_results": {"notes": ["VASP then ran HSE06 on four of the defect's structures and on the perfect cell, with the atoms held. Those are the states that were stable in r²SCAN or might become so, and the hybrid hasn't tested any other charge. The valence-band top is the perfect cell's highest level, moved by r²SCAN's step from its k-point to the true top, and the gap of 1.2 eV is HSE06's by our DFT code. These values leave out spin–orbit coupling, which narrows the ground state's gap by 0.13 eV.", "The study in r²SCAN has these doubts. At a charge of +2, but for the move of the valence-band top to HSE06's, holes are bound hardly more deeply than in the perfect crystal, if at all, and may lie on the host. So that charge isn't counted. Whether a charge more positive than 0 is stable isn't known, since that turns on an energy that this method can't give. The hybrid ran only on its structures, so a level beside a charge of +2 isn't settled here either.", "As the Fermi level rises through the gap, the defect's charge seems to go from +2 to 0. (+2/0) isn't settled, and came out 0.50 eV above the valence-band top and 0.70 eV below the conduction-band bottom. It takes more than one electron at once (negative U), and there the charge +1 lies 0.38 eV higher. No negative state was found to be stable in the gap.", "Counting from the valence-band top, the study from r²SCAN+rVV10's energies, in the same gap, has (+2/0) at 0.49 eV. Not all of that study's levels are settled.", "At a charge of +2, it has 5 S at 2.63 to 2.81 Å, where In had 5 S at 2.54 to 2.65 Å, and one S atom has moved 1.1 Å away from the defect's site. At a charge of 0, it has 5 S at 2.64 to 2.73 Å, where In had 5 S at 2.54 to 2.65 Å.", "The 4f electrons of Er are held in the core, so any band edge, level or trapping that they would bring is left out. No run was made at a negative charge, since the search stops where PBEsol shows no level of the defect's own for more electrons, so such a state isn't ruled out.", "The remaining notes are on the crystal's structure and ground state.", "Spin–orbit coupling narrows the gap in r²SCAN+rVV10 little, if at all. In our tests on such compounds of Pb, Bi or Po, that gap was typically 20 to 30% narrower than HSE06's, which may itself be too wide."]}, "run_times": {"this_property": ["Our DFT code, r²SCAN single point, 2 runs (16 atoms): 21 s (30 k-points) and 37 s (120 k-points) on 4 vCPUs (Intel Xeon).", "Our DFT code, r²SCAN single point with band energies, 3 runs (16 atoms): from 15 s (48 k-points, bands at 4 k-points) to 47 s (72 k-points, bands at 22 k-points) on 4 vCPUs, summing to 1.8 min.", "Our DFT code, HSE06 single point with band energies (16 atoms, 36 k-points, bands at 1 k-point): 1.9 min on 16 vCPUs (AMD EPYC).", "Our DFT code, r²SCAN DFPT Γ-point phonons, permittivity and Born charges with their ground state (16 atoms, 72 k-points, 180-point k-mesh for the density and further k-points of its own for the field's response): 5.4 min on 16 vCPUs (Intel Xeon).", "pydefect, finite-size charge corrections, 19 runs: 2 to 3 s each on 4 vCPUs, summing to 41 s.", "Its runs, timed or not, include those on the perfect crystal, and the semilocal search for the defect's structures."]}}